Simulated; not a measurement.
{"series": "decomposition of an adsorbed fragment, as the site's atoms change (reaction: SiH₂* → SiH* + H*; crystal: Ge; face: (001)-2×1; cover of the other sites: none; site: the two atoms of one dimer, bridged)", "what_changes": "the site's atoms", "about": "These values are gathered from the members' own records, and the series may have further members that aren't given here. A pair of members is compared in the methods that have both. The methods disagree on it if two put it in opposite orders, each by more than any stated margin, and it's otherwise too close to tell if one is within that margin. Signs are counted likewise. A percentage is null where the mean size is within the margin. Agreement between methods doesn't show that they're right.", "quantities": [{"quantity": "the barrier from the lowest earlier minimum on the surface to the saddle, in eV", "methods_and_checks": ["Plane-wave PAW DFT on slabs in the DFT code, with no zero-point terms. A learned potential proposed the structures, r²SCAN+rVV10 converged them, and any other method is a single point on those. This sort of step missed our check against measurements. Against a barrier that we estimated from the measured lifetime of SiH₃ on Si(001) and an assumed prefactor, with zero-point terms added and the lowest of our mechanisms, r²SCAN+rVV10 was 0.34 eV too low (36% of its size). On the same structures the error was 0.34 eV (37%) in HSE06-D3(BJ), 0.53 eV (56%) in rev-vdW-DF2, 0.40 eV (43%) in RPBE. RPBE has no dispersion term, so can put a state that dispersion binds, as it does a large adsorbed molecule, far too high. The methods' agreement is therefore also counted without it."], "members": [{"member": "bridging the two atoms of one dimer (Ge and Ge)", "r²SCAN+rVV10": 1.35, "HSE06-D3(BJ)": 1.48, "rev-vdW-DF2": 1.17, "RPBE": 1.27}, {"member": "bridging the two atoms of one dimer (Ge and Sn)", "note": "Its own record lists a doubt.", "r²SCAN+rVV10": 1.21, "HSE06-D3(BJ)": 1.3, "rev-vdW-DF2": 1.08, "RPBE": 1.14}], "agreement": {"margin": 0.03, "all methods but RPBE": {"on_each_member's_sign": {"agree": 2, "disagree": 0}, "on_each_pair's_order": {"agree": 1, "disagree": 0}}, "all methods": {"on_each_member's_sign": {"agree": 2, "disagree": 0}, "on_each_pair's_order": {"agree": 1, "disagree": 0}}, "HSE06-D3(BJ) against r²SCAN+rVV10": {"on_each_member's_sign": {"agree": 2, "disagree": 0}, "on_each_pair's_order": {"agree": 1, "disagree": 0}, "mean_difference": 0.11, "mean_absolute_difference_as_percent_of_the_mean_size": 8.6, "mean_absolute_difference_in_changes_between_members_as_percent_of_their_mean_size": 28.6}, "rev-vdW-DF2 against r²SCAN+rVV10": {"on_each_member's_sign": {"agree": 2, "disagree": 0}, "on_each_pair's_order": {"agree": 1, "disagree": 0}, "mean_difference": -0.155, "mean_absolute_difference_as_percent_of_the_mean_size": 12.1, "mean_absolute_difference_in_changes_between_members_as_percent_of_their_mean_size": 35.7}, "RPBE against r²SCAN+rVV10": {"on_each_member's_sign": {"agree": 2, "disagree": 0}, "on_each_pair's_order": {"agree": 1, "disagree": 0}, "mean_difference": -0.075, "mean_absolute_difference_as_percent_of_the_mean_size": 5.9, "mean_absolute_difference_in_changes_between_members_as_percent_of_their_mean_size": 7.1}}}, {"quantity": "the largest rise on the whole way from the reactants to the products, any desorption included, in eV", "methods_and_checks": ["Plane-wave PAW DFT on slabs in the DFT code, with no zero-point terms. A learned potential proposed the structures, r²SCAN+rVV10 converged them, and any other method is a single point on those. This sort of step missed our check against measurements. Against a barrier that we estimated from the measured lifetime of SiH₃ on Si(001) and an assumed prefactor, with zero-point terms added and the lowest of our mechanisms, r²SCAN+rVV10 was 0.34 eV too low (36% of its size). On the same structures the error was 0.34 eV (37%) in HSE06-D3(BJ), 0.53 eV (56%) in rev-vdW-DF2, 0.40 eV (43%) in RPBE. RPBE has no dispersion term, so can put a state that dispersion binds, as it does a large adsorbed molecule, far too high. The methods' agreement is therefore also counted without it."], "members": [{"member": "bridging the two atoms of one dimer (Ge and Ge)", "r²SCAN+rVV10": 1.35, "HSE06-D3(BJ)": 1.48, "rev-vdW-DF2": 1.17, "RPBE": 1.27}, {"member": "bridging the two atoms of one dimer (Ge and Sn)", "note": "Its own record lists a doubt.", "r²SCAN+rVV10": 1.21, "HSE06-D3(BJ)": 1.3, "rev-vdW-DF2": 1.08, "RPBE": 1.14}], "agreement": {"margin": 0.03, "all methods but RPBE": {"on_each_member's_sign": {"agree": 2, "disagree": 0}, "on_each_pair's_order": {"agree": 1, "disagree": 0}}, "all methods": {"on_each_member's_sign": {"agree": 2, "disagree": 0}, "on_each_pair's_order": {"agree": 1, "disagree": 0}}, "HSE06-D3(BJ) against r²SCAN+rVV10": {"on_each_member's_sign": {"agree": 2, "disagree": 0}, "on_each_pair's_order": {"agree": 1, "disagree": 0}, "mean_difference": 0.11, "mean_absolute_difference_as_percent_of_the_mean_size": 8.6, "mean_absolute_difference_in_changes_between_members_as_percent_of_their_mean_size": 28.6}, "rev-vdW-DF2 against r²SCAN+rVV10": {"on_each_member's_sign": {"agree": 2, "disagree": 0}, "on_each_pair's_order": {"agree": 1, "disagree": 0}, "mean_difference": -0.155, "mean_absolute_difference_as_percent_of_the_mean_size": 12.1, "mean_absolute_difference_in_changes_between_members_as_percent_of_their_mean_size": 35.7}, "RPBE against r²SCAN+rVV10": {"on_each_member's_sign": {"agree": 2, "disagree": 0}, "on_each_pair's_order": {"agree": 1, "disagree": 0}, "mean_difference": -0.075, "mean_absolute_difference_as_percent_of_the_mean_size": 5.9, "mean_absolute_difference_in_changes_between_members_as_percent_of_their_mean_size": 7.1}}}, {"quantity": "the reaction energy, in eV", "methods_and_checks": ["Plane-wave PAW DFT on slabs in the DFT code, with no zero-point terms. A learned potential proposed the structures, r²SCAN+rVV10 converged them, and any other method is a single point on those. This sort of step missed our check against measurements. Against a barrier that we estimated from the measured lifetime of SiH₃ on Si(001) and an assumed prefactor, with zero-point terms added and the lowest of our mechanisms, r²SCAN+rVV10 was 0.34 eV too low (36% of its size). On the same structures the error was 0.34 eV (37%) in HSE06-D3(BJ), 0.53 eV (56%) in rev-vdW-DF2, 0.40 eV (43%) in RPBE. RPBE has no dispersion term, so can put a state that dispersion binds, as it does a large adsorbed molecule, far too high. The methods' agreement is therefore also counted without it."], "members": [{"member": "bridging the two atoms of one dimer (Ge and Ge)", "r²SCAN+rVV10": 0.31, "HSE06-D3(BJ)": 0.32, "rev-vdW-DF2": 0.23, "RPBE": 0.33}, {"member": "bridging the two atoms of one dimer (Ge and Sn)", "note": "Its own record lists a doubt.", "r²SCAN+rVV10": 0.44, "HSE06-D3(BJ)": 0.53, "rev-vdW-DF2": 0.5, "RPBE": 0.53}], "agreement": {"margin": 0.03, "all methods but RPBE": {"on_each_member's_sign": {"agree": 2, "disagree": 0}, "on_each_pair's_order": {"agree": 1, "disagree": 0}}, "all methods": {"on_each_member's_sign": {"agree": 2, "disagree": 0}, "on_each_pair's_order": {"agree": 1, "disagree": 0}}, "HSE06-D3(BJ) against r²SCAN+rVV10": {"on_each_member's_sign": {"agree": 2, "disagree": 0}, "on_each_pair's_order": {"agree": 1, "disagree": 0}, "mean_difference": 0.05, "mean_absolute_difference_as_percent_of_the_mean_size": 13.3, "mean_absolute_difference_in_changes_between_members_as_percent_of_their_mean_size": 61.5}, "rev-vdW-DF2 against r²SCAN+rVV10": {"on_each_member's_sign": {"agree": 2, "disagree": 0}, "on_each_pair's_order": {"agree": 1, "disagree": 0}, "mean_difference": -0.01, "mean_absolute_difference_as_percent_of_the_mean_size": 18.7, "mean_absolute_difference_in_changes_between_members_as_percent_of_their_mean_size": 107.7}, "RPBE against r²SCAN+rVV10": {"on_each_member's_sign": {"agree": 2, "disagree": 0}, "on_each_pair's_order": {"agree": 1, "disagree": 0}, "mean_difference": 0.055, "mean_absolute_difference_as_percent_of_the_mean_size": 14.7, "mean_absolute_difference_in_changes_between_members_as_percent_of_their_mean_size": 53.8}}}]}